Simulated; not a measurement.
{"formula": "ScTa2B6", "space_group": "P6/mmm", "property": "Bader charges", "method": {"name": "r²SCAN, with Bader's analysis of the density", "program": "our DFT code", "known_error": "In our tests on over 100 crystals, our DFT code's and VASP's mean charges of an element differed by 0.01 e in the median, and by about 0.3 e at most, in perchlorates, where our DFT code's match a calculation with all the electrons."}, "notes": ["A Bader charge is not an oxidation state: in a salt it's usually smaller, and in an alloy it also counts how the atoms share the space.", "Our own script averages the atoms' charges, and gives any maximum of the density on a bond between two like atoms of a non-metal or metalloid to those atoms.", "Electrons between the atoms, as in an electride, count as an atom's unless the density has a maximum there.", "The values leave out spin–orbit coupling."], "caution": "The crystal's structure or ground state is in some doubt; see the notes after the results.", "structure": {"cell": {"a": 5.354, "c": 3.353}, "sites": [["Sc", "1a", 0, 0, 0], ["Ta", "2c", "1/3", "2/3", 0], ["B", "6k", 0.3337, 0, 0.5]], "relaxed_in": "r²SCAN", "starting_structure": "a calculated one from the Alexandria database"}, "values": {"mean_charges_e": {"Sc": 1.51, "Ta": 1.53, "B": -0.76}, "mean_basin_volumes_Å3": {"Sc": 8.6, "Ta": 11.8, "B": 8.5}}, "ground_state": {"method": "r²SCAN", "program": "our DFT code", "energy_above_hull_meV_per_atom": 15, "magnetic_order": "none"}, "notes_on_the_results": {"notes": ["The remaining notes are on the crystal's structure and ground state.", "The crystal lies 15 meV per atom above another structure of this formula, one from our own calculations in space group R-3m."]}, "run_times": {"this_property": ["Our DFT code, r²SCAN single point with Bader charges (9 atoms, 1,215 k-points): 21 s on 4 vCPUs (Intel Xeon)."]}}